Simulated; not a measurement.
{"formula": "Y3Cu11", "space_group": "Immm", "property": "relaxed structure and formation energy", "method": {"name": "r²SCAN", "program": "dft", "known_error": "On alloys and other crystals with few anions or none in our tests, it missed measured formation enthalpies by 0.05 eV per atom and volumes by 1.5% on average. Its competing phases and elements may have used any of our builds. Put on one zero, their energies agreed within 0.13 meV per atom in nine of ten, but about one magnetic run in fifty ended in another state."}, "notes": ["A learned potential took the relaxation's first steps, and DFT finished it. No distortion of lower symmetry was looked for, except any that an order of spins or orbitals brings, so the crystal may be unstable against one.", "The hull is built from a list of measured and predicted phases of these elements, in the same method. Most of those were relaxed by a learned potential and then loosely by DFT, which in a few left the potential's cell as it was.", "In our tests the cohesive energies of 22 transition metals missed by 0.4 eV per atom on average, and a compound carries its elements' errors in proportion.", "The states at the Fermi level are averaged over about 0.1 eV.", "A label such as Y1 counts that element's sites, in the structure's order.", "The formation energy is relative to hcp Y (ferromagnetic in r²SCAN, unlike the real metal; the moments lower that metal by about 40 meV per Y atom) and fcc Cu.", "Our list of phases has no other structure of this formula, so none was compared."], "structure": {"cell": {"a": 4.105, "b": 8.697, "c": 12.121}, "sites": [["Y", "2a", 0, 0, 0], ["Y", "4i", 0, 0, 0.3068], ["Cu", "2d", 0.5, 0, 0.5], ["Cu", "4h", 0, 0.2092, 0.5], ["Cu", "8l", 0, 0.2801, 0.1203], ["Cu", "8l", 0, 0.3545, 0.3244]], "relaxed_in": "r²SCAN", "before_relaxation": {"source": "a calculated one from the Alexandria database", "space_group": "Immm", "cell": {"a": 4.171, "b": 8.755, "c": 12.22}, "sites": [["Y", "2a", 0, 0, 0], ["Y", "4i", 0, 0, 0.3065], ["Cu", "2d", 0.5, 0, 0.5], ["Cu", "4h", 0, 0.2088, 0.5], ["Cu", "8l", 0, 0.2799, 0.1218], ["Cu", "8l", 0, 0.3561, 0.3252]]}}, "values": {"formation_energy_eV_per_atom": -0.18, "energy_above_hull_meV_per_atom": 28, "cohesive_energy_eV_per_atom": 4.12, "band_gap_eV": 0.0, "states_at_fermi_level_per_eV_per_atom": 0.49, "unenhanced_sommerfeld_coefficient_mJ_per_K2_per_mol_of_atoms": 1.16, "density_g_per_cm3": 7.41, "volume_Å3_per_atom": 15.45, "magnetic_order": "none", "dimensions_of_bonding": 3, "is_polar": false, "nearest_neighbours_Å": {"Cu–Cu": 2.41, "Y–Cu": 2.84}, "neighbours": {"Y1": "16 Cu (4 at 2.84, 8 at 3.22 and 4 at 3.26 Å)", "Y2": "16 Cu at 2.89 to 3.32 Å", "Cu1": "8 Cu (4 at 2.41 and 4 at 2.74 Å) and 4 Y at 3.11 Å", "Cu2": "8 Cu (2 at 2.48, 4 at 2.52 and 2 at 2.74 Å) and 4 Y (2 at 2.97 and 2 at 3.26 Å)", "Cu3": "7 Cu (6 at 2.41 to 2.56 and 1 at 2.92 Å) and 4 Y (1 at 2.84, 2 at 2.94 and 1 at 3.32 Å)", "Cu4": "5 Cu at 2.46 to 2.56 Å and 5 Y (2 at 2.89, 1 at 3.09 and 2 at 3.22 Å)"}, "shortest_distances_of_other_pairs_Å": {"Y–Y": 3.72}, "lowest_mixture_of_other_formulas": [{"formula": "YCu5", "space_group": "P6/mmm", "share_of_atoms": 0.714, "formation_energy_eV_per_atom": -0.194, "structure_is_from": "the Materials Project"}, {"formula": "YCu2", "space_group": "Imma", "share_of_atoms": 0.286, "formation_energy_eV_per_atom": -0.244, "structure_is_from": "the Materials Project"}], "energy_above_that_mixture_meV_per_atom": 28}, "notes_on_the_results": {"notes": ["The relaxed crystal is itself among the listed phases, one from Alexandria.", "No lower state came from starting with parallel or opposed spins."]}, "run_times": {"relaxation_and_ground_state": ["The learned potential PET-MAD, first guess at the structure, which DFT may not use (14 atoms): 10 s on 4 vCPUs (Intel Xeon).", "r²SCAN single point, 10 runs: from 9 s (14 atoms, 144 k-points, light settings) to 2.0 min (28 atoms, 72 k-points, spin-polarised, light settings) on 4 vCPUs, summing to 6.6 min.", "r²SCAN single point (28 atoms, 72 k-points, spin-polarised, light settings): 33 s on 16 vCPUs (Intel Xeon).", "r²SCAN relaxation (14 atoms, 189 k-points, 5 steps): 61 s on 4 vCPUs (Intel Xeon Platinum 8488C).", "r²SCAN relaxation (14 atoms, 384 k-points, 4 steps): 3 s on one H100 GPU.", "r²SCAN single point with band energies (14 atoms, 288 k-points, bands at 193 k-points): 98 s on 4 vCPUs (Intel Xeon Platinum 8488C).", "Together these used 47 vCPU-minutes and 3 s of an H100."]}}